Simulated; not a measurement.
{"formula": "Cr4ZnAlC2", "space_group": "P-6m2", "property": "altermagnetism and spin splitting", "method": {"name": "r²SCAN", "program": "dft", "known_error": "Its classing of a given order agreed with a second analysis for all 137 antiferromagnets in our tests, so it is as sure as the calculated order and structure."}, "notes": ["The remaining notes are on the crystal's structure and ground state.", "r²SCAN puts the magnetic metals Cr, Fe and Co too low in energy beside many of their compounds, so one that has been made can seem unstable, most of all where that element is among its competing phases.", "r²SCAN can give a metal moments that are too large, or that the real one lacks, and can choose the wrong order."], "caution": "The crystal's structure or ground state is in some doubt; see the notes after the results.", "values": {"is_altermagnet": false, "largest_spin_moment_within_a_sphere_μB": 1.46, "best_other_order_less_best_altermagnet_meV_per_magnetic_atom": -62}, "structure": {"cell": {"a": 2.849, "c": 12.833}, "sites": [["Cr", "2g", 0, 0, 0.3361], ["Cr", "2h", "1/3", "2/3", 0.1653], ["Zn", "1a", 0, 0, 0], ["Al", "1d", "1/3", "2/3", 0.5], ["C", "2i", "2/3", "1/3", 0.2503]], "relaxed_in": "r²SCAN", "starting_structure": "a calculated one, made by putting other elements into a structure from the Materials Project or the Crystallography Open Database and relaxing it with the learned potential PET-OMat"}, "ground_state": {"method": "r²SCAN", "program": "dft", "energy_above_hull_meV_per_atom": 38, "magnetic_order": "antiferromagnetic"}, "notes_on_the_results": {"notes": ["In the calculated order, spins are opposed in 2/3 of the Cr1–Cr2 pairs at 2.74 Å and in 2/3 of the Cr1–Cr1 pairs at 2.85 Å. An element's sites are numbered as they come in the structure. The real crystal's pattern can be another.", "It isn't an altermagnet, since a translation takes one spin's atoms to the other's, which makes the two spins' bands the same at every k-point. Of the orders that were searched, the best altermagnet lies 62 meV per Cr higher. That compares the best order of each sort on the structure and k-points of the search's rougher runs, and so leaves out what each gains by relaxing.", "The remaining notes are on the crystal's structure and ground state.", "In its magnetic order, a distortion strains the crystal by up to 0.4% and shifts atoms by up to 0.04 Å, which is averaged out in the structure that is given."]}}